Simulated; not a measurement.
{"formula": "KMgCl3·6H2O", "space_group": "C2/c", "property": "relaxed structure and formation energy", "method": {"name": "r²SCAN", "program": "dft", "known_error": "On oxides and halides in our tests, it missed measured formation enthalpies by 0.07 eV per atom and volumes by 1% on average. Its competing phases and elements may have used any of our builds. Put on one zero, their energies agreed within 0.13 meV per atom in nine of ten, but about one magnetic run in fifty ended in another state."}, "notes": ["A learned potential took the relaxation's first steps, and DFT finished it. No distortion of lower symmetry was looked for, except any that an order of spins or orbitals brings, so the crystal may be unstable against one.", "The hull is built from a list of measured and predicted phases of these elements, in the same method. Most of those were relaxed by a learned potential and then loosely by DFT, which in a few left the potential's cell as it was.", "The formation energy leaves out zero-point energy, which matters with so much hydrogen.", "A label such as O1 counts that element's sites, in the structure's order.", "Our list of phases has no other structure of this formula, so none was compared.", "The gap in r²SCAN is typically 20 to 30% too narrow, by our tests."], "structure": {"cell": {"a": 9.24, "b": 9.476, "c": 13.191, "beta": 90.04}, "sites": [["K", "4e", 0, 0.4971, 0.25], ["Mg", "4a", 0, 0, 0], ["O", "8f", 0.0847, 0.0114, 0.6434], ["O", "8f", 0.0979, 0.1876, 0.465], ["O", "8f", 0.1812, 0.1066, 0.9519], ["H", "8f", 0.065, 0.2824, 0.4818], ["H", "8f", 0.1209, 0.0702, 0.1803], ["H", "8f", 0.1306, 0.0936, 0.6739], ["H", "8f", 0.158, 0.1979, 0.4049], ["H", "8f", 0.1951, 0.157, 0.8883], ["H", "8f", 0.2226, 0.4178, 0.0239], ["Cl", "4b", 0, 0.5, 0], ["Cl", "8f", 0.2501, 0.2624, 0.7465]], "relaxed_in": "r²SCAN", "before_relaxation": {"source": "a calculated one from the Open Quantum Materials Database", "space_group": "C2/c", "cell": {"a": 8.99, "b": 9.332, "c": 12.899, "beta": 90.13}, "sites": [["K", "4e", 0, 0.4946, 0.25], ["Mg", "4a", 0, 0, 0], ["O", "8f", 0.0886, 0.0123, 0.6454], ["O", "8f", 0.0978, 0.1908, 0.4628], ["O", "8f", 0.1843, 0.1079, 0.9502], ["H", "8f", 0.0647, 0.2886, 0.4812], ["H", "8f", 0.1276, 0.0716, 0.1833], ["H", "8f", 0.133, 0.0981, 0.678], ["H", "8f", 0.1596, 0.201, 0.4], ["H", "8f", 0.1978, 0.1623, 0.8852], ["H", "8f", 0.2153, 0.4186, 0.0252], ["Cl", "4b", 0, 0.5, 0], ["Cl", "8f", 0.2478, 0.2653, 0.7468]]}}, "values": {"formation_energy_eV_per_atom": -1.335, "energy_above_hull_meV_per_atom": 0, "cohesive_energy_eV_per_atom": 3.58, "band_gap_eV": 5.93, "gap_is_direct": true, "least_direct_gap_eV": 5.93, "density_g_per_cm3": 1.6, "volume_Å3_per_atom": 12.55, "magnetic_order": "none", "dimensions_of_bonding": 3, "is_polar": false, "nearest_neighbours_Å": {"O–H": 0.97, "Mg–O": 2.05, "H–Cl": 2.16, "K–Cl": 3.25}, "neighbours": {"K": "6 Cl (2 at 3.25, 2 at 3.30 and 2 at 3.37 Å) [KCl₆ octahedron]", "Mg": "6 O (4 at 2.05 and 2 at 2.06 Å) [MgO₆ octahedron]", "O1, O2 and O3": "2 H at 0.97 Å (106° apart) and 1 Mg at 2.05 to 2.06 Å", "H1, H2, H3, H4, H5 and H6": "1 O at 0.97 Å, facing 1 Cl at 2.16 to 2.22 Å (O–H···Cl 167 to 174°)", "Cl1 and Cl2": "4 H at 2.16 to 2.22 Å (bonded to other atoms) and 2 K at 3.25 to 3.37 Å (K–Cl–K 177 to 180°)"}, "lowest_mixture_of_other_formulas": [{"formula": "MgCl2·9H2O", "space_group": "C2/c", "share_of_atoms": 0.522, "formation_energy_eV_per_atom": -1.189, "structure_is_by_analogy": true}, {"formula": "MgCl2·4H2O", "space_group": "Pbcn", "share_of_atoms": 0.391, "formation_energy_eV_per_atom": -1.319, "structure_is_from": "the Materials Project"}, {"formula": "KCl", "space_group": "Fm-3m", "share_of_atoms": 0.087, "formation_energy_eV_per_atom": -2.238, "structure_is_from": "the Materials Project"}], "energy_above_that_mixture_meV_per_atom": -4}, "measured": ["Measured on KMgCl3(H2O)6 (carnallite, Pnna): density 1.6 g/cm³.", "Measured on KMgCl3(H2O)6 (carnallite, orthorhombic, Pnna): density 1.6 g/cm³ (specific gravity).", "Measured on KMgCl3(H2O)6 (carnallite, Pnna): density 1.6 g/cm³ (298 K).", "Measured on KMgCl3(H2O)6 (Pnna): formation enthalpy -702 kcal/mol, or -1.324 eV/atom.", "Measured on KMgCl3(H2O)6 (Pnna): formation enthalpy -702 kcal/mol.", "Measured on KMgCl3(H2O)6 (orthorhombic, Pnna): formation enthalpy -2945 kJ/mol, or -1.327 eV/atom."], "notes_on_the_results": {"notes": ["The formation energy is relative to bcc K, hcp Mg, O₂ molecules, H₂ molecules and Cl₂ molecules.", "No moments survive from a start with parallel spins.", "The band gap is direct, at Γ."]}, "run_times": {"relaxation_and_ground_state": ["The learned potential PET-MAD, first guess at the structure, which DFT may not use (46 atoms): 15 s on 4 vCPUs (Intel Xeon).", "r²SCAN single point (46 atoms, 16 k-points, spin-polarised): 5 s on 16 vCPUs (AMD EPYC).", "r²SCAN relaxation, 2 runs (46 atoms): 17 s (16 k-points, 6 steps) and 26 s (72 k-points, 2 steps) on 16 vCPUs (Intel Xeon).", "r²SCAN single point with band energies, 2 runs (46 atoms, 16 k-points): 8 s (bands at 50 k-points) and 11 s (bands at 35 k-points) on 16 vCPUs.", "Together these used 19 vCPU-minutes."]}}